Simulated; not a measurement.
{"material": "amorphous Zr₀.₇Y₀.₃O₁.₈₅ on GaN", "family": "amorphous insulators on GaN and silicon carbide", "design": {"channel": "GaN", "host": "Zr", "guest": "Y", "share": 0.3, "nitrogen": 0}, "what": "one cell of amorphous Zr₀.₇Y₀.₃O₁.₈₅", "formula": "Y10Zr24O63", "method": "Quenched from the melt with the learned potential PET-MAD, which also gave the vibrations, and relaxed with its cell in r²SCAN (our DFT code). The gap with vibrations is from one snapshot, so its difference from the gap at rest is noisy. A gap is at Γ. It passes over one filled level for every 20 anions, and up to as many empty ones that are spread over fewer than ten atoms. The optical permittivity is from r²SCAN in VASP.", "check_against_measurements": {"summary": "Barriers for holes were compared with 18 photoemission values from three groups, mostly of simple oxides on GaN. A change of insulator within one group's values was 0.63 eV off, against 1.03 eV for predicting no change, but among the metal oxides alone it was hardly better than predicting no change. Barriers for electrons failed the same check (1.6 eV off, no better than no change), and oxynitrides, the interface's own dipole and the other properties are unchecked.", "properties": {"barrier for holes": {"bar": "missed, with an error in a change of 0.63 eV, where 0.5 was allowed and predicting no change gives 1.03", "least_change_taken_as_resolved": "0.65 eV"}}, "failed": {"barrier for electrons": "an error in a change of 1.63 eV, against a bar of 0.50 and 1.60 for predicting no change"}}, "known_limit": "Against 12 measured cases on GaN and SiC, ten of this method's conduction edges were within about 0.8 eV, as often high as low. MgO's was about 3 eV too low, and that of an oxide of Al and Ti 1.5 eV too high. So a change in the barrier for electrons between insulators was no better than predicting none.", "caveats": ["By our own rule, a cell is partly crystallised if its cations' strongest Bragg peak is over half a perfect crystal's. Glassy ones have 0.15 to 0.4 of it, and some lie between.", "The hybrid's gaps of these glasses can miss those of real films by about 2 eV either way. Silica's is 9.9 eV against a measured 8.9 (Afanas'ev and Stesmans, 2000), and MgO's barriers on GaN are 2.3 eV for holes and 0.1 for electrons, against a measured 1.2 and 2.8 (Supardan and colleagues, 2019)."], "quench_ps": 14.1, "partly_crystallised": false, "density_g_cm3": 5.196, "optical_permittivity_zz": 4.182, "gap_ev": {"r2scan": 4.422, "hse06": 5.502, "dielectric_dependent_pbe0": 6.166, "dielectric_dependent_pbe0_with_vibrations": 5.651}, "cations": {"Y": {"anions_around": 6.8, "median_bond_angstrom": 2.31}, "Zr": {"anions_around": 6.417, "median_bond_angstrom": 2.114}}, "largest_force_left_ev_angstrom": 0.039, "structure_from_learned_potential": {"lattice_angstrom": [[10.983, 0.0, 0.0], [0.0, 10.983, 0.0], [0.0, 0.0, 10.983]], "sites_fractional": [["O", 0.5741, 0.7206, 0.374], ["Y", 0.6928, 0.1738, 0.6464], ["Y", 0.772, 0.0312, 0.9076], ["Y", 0.3845, 0.3547, 0.2056], ["O", 0.8808, 0.4078, 0.8486], ["O", 0.8526, 0.6157, 0.7375], ["O", 0.6728, 0.2065, 0.0173], ["Zr", 0.9264, 0.6828, 0.4334], ["O", 0.8733, 0.879, 0.8162], ["Zr", 0.907, 0.0318, 0.4664], ["O", 0.1267, 0.6032, 0.8174], ["O", 0.8262, 0.2011, 0.4733], ["Y", 0.4599, 0.9683, 0.7109], ["O", 0.572, 0.4286, 0.2464], ["O", 0.1625, 0.8519, 0.8806], ["O", 0.3974, 0.4957, 0.4632], ["O", 0.066, 0.0758, 0.5526], ["Zr", 0.6485, 0.3102, 0.3604], ["O", 0.2441, 0.4728, 0.2743], ["O", 0.3296, 0.1732, 0.5893], ["O", 0.8371, 0.7171, 0.2667], ["Y", 0.4405, 0.8117, 0.241], ["O", 0.0719, 0.3628, 0.4069], ["Zr", 0.2154, 0.525, 0.4498], ["O", 0.015, 0.3175, 0.6461], ["Zr", 0.5134, 0.6362, 0.9489], ["Zr", 0.8454, 0.2564, 0.1186], ["O", 0.6292, 0.4817, 0.9428], ["O", 0.4076, 0.8737, 0.4948], ["Zr", 0.1669, 0.239, 0.5352], ["O", 0.8966, 0.4248, 0.142], ["O", 0.3629, 0.3252, 0.8476], ["O", 0.0358, 0.8236, 0.144], ["O", 0.2623, 0.713, 0.344], ["Zr", 0.2544, 0.1975, 0.9331], ["Zr", 0.2417, 0.4796, 0.9415], ["O", 0.7457, 0.9687, 0.0993], ["O", 0.783, 0.3895, 0.6318], ["O", 0.5691, 0.0431, 0.5464], ["Zr", 0.6414, 0.89, 0.4666], ["O", 0.9173, 0.1599, 0.9829], ["O", 0.9983, 0.5487, 0.5501], ["O", 0.5564, 0.53, 0.6652], ["Zr", 0.873, 0.8884, 0.2025], ["Zr", 0.9011, 0.3753, 0.4975], ["Zr", 0.0762, 0.4105, 0.2058], ["Zr", 0.9721, 0.2466, 0.8269], ["O", 0.5638, 0.2802, 0.5148], ["O", 0.2189, 0.8893, 0.6581], ["Zr", 0.3106, 0.9181, 0.9831], ["O", 0.2634, 0.6727, 0.5815], ["O", 0.2304, 0.4036, 0.5933], ["O", 0.5572, 0.6909, 0.1161], ["O", 0.3582, 0.5912, 0.8428], ["O", 0.733, 0.1899, 0.2467], ["Zr", 0.7051, 0.4915, 0.7677], ["Zr", 0.5321, 0.3216, 0.9434], ["O", 0.5505, 0.9695, 0.309], ["O", 0.0272, 0.8271, 0.4709], ["O", 0.7778, 0.7236, 0.5278], ["O", 0.4155, 0.4699, 0.0338], ["O", 0.7949, 0.9534, 0.5872], ["O", 0.4066, 0.8148, 0.8493], ["Y", 0.0498, 0.9641, 0.7462], ["Zr", 0.0009, 0.5026, 0.7374], ["Zr", 0.1516, 0.6954, 0.1843], ["O", 0.6197, 0.0432, 0.7912], ["O", 0.1192, 0.1274, 0.8254], ["O", 0.2112, 0.0607, 0.0695], ["O", 0.7793, 0.4549, 0.3802], ["O", 0.437, 0.2086, 0.0594], ["O", 0.5989, 0.3115, 0.772], ["O", 0.3542, 0.0572, 0.8659], ["O", 0.5, 0.2023, 0.2854], ["O", 0.4632, 0.9541, 0.0902], ["O", 0.5877, 0.8131, 0.6377], ["Zr", 0.5751, 0.0893, 0.1515], ["Y", 0.6776, 0.5962, 0.2487], ["Y", 0.4308, 0.3679, 0.6365], ["Zr", 0.1464, 0.0933, 0.2374], ["O", 0.7869, 0.9337, 0.3585], ["O", 0.3019, 0.7623, 0.0961], ["O", 0.651, 0.6875, 0.8379], ["O", 0.243, 0.2053, 0.3512], ["O", 0.0169, 0.2315, 0.2012], ["O", 0.2135, 0.3245, 0.0804], ["Zr", 0.2509, 0.7327, 0.7687], ["Y", 0.4748, 0.6613, 0.5407], ["O", 0.2525, 0.9659, 0.332], ["Y", 0.4133, 0.0872, 0.423], ["O", 0.8668, 0.1255, 0.7467], ["Zr", 0.2249, 0.8446, 0.4764], ["Zr", 0.7604, 0.7791, 0.7111], ["O", 0.1235, 0.3648, 0.8606], ["O", 0.1285, 0.5514, 0.0727], ["O", 0.0506, 0.5901, 0.3137], ["O", 0.9885, 0.0147, 0.2916]]}, "structure_after_r2scan": {"lattice_angstrom": [[10.763, 0.358, -0.089], [0.358, 11.172, -0.203], [-0.089, -0.203, 10.877]], "sites_fractional": [["O", 0.6294, 0.7099, 0.3735], ["Y", 0.6789, 0.1443, 0.6549], ["Y", 0.799, 0.027, 0.9277], ["Y", 0.3656, 0.3618, 0.2197], ["O", 0.8318, 0.397, 0.807], ["O", 0.8452, 0.6319, 0.7948], ["O", 0.6595, 0.1553, 0.0319], ["Zr", 0.941, 0.7545, 0.4608], ["O", 0.8971, 0.8824, 0.8114], ["Zr", 0.8578, 0.0755, 0.3938], ["O", 0.1221, 0.6083, 0.8064], ["O", 0.7754, 0.2419, 0.5018], ["Y", 0.4572, 0.9327, 0.7425], ["O", 0.6336, 0.3694, 0.1346], ["O", 0.1586, 0.8516, 0.8677], ["O", 0.4928, 0.4514, 0.3675], ["O", 0.0208, 0.1511, 0.4457], ["Zr", 0.6151, 0.3089, 0.3861], ["O", 0.2147, 0.4996, 0.2827], ["O", 0.2941, 0.175, 0.5964], ["O", 0.8997, 0.6777, 0.2674], ["Y", 0.488, 0.8014, 0.2409], ["O", 0.0422, 0.4176, 0.3959], ["Zr", 0.1745, 0.5495, 0.464], ["O", 0.0107, 0.3361, 0.6327], ["Zr", 0.4878, 0.6325, 0.9635], ["Zr", 0.805, 0.2765, 0.1361], ["O", 0.5861, 0.4716, 0.9081], ["O", 0.4316, 0.8679, 0.4518], ["Zr", 0.1569, 0.2623, 0.5152], ["O", 0.8802, 0.4445, 0.1281], ["O", 0.3361, 0.3189, 0.8669], ["O", 0.1127, 0.8232, 0.1356], ["O", 0.3471, 0.6964, 0.3325], ["Zr", 0.2532, 0.1799, 0.9518], ["Zr", 0.2234, 0.4778, 0.9354], ["O", 0.798, 0.8975, 0.0726], ["O", 0.806, 0.5019, 0.6006], ["O", 0.5375, 0.0206, 0.589], ["Zr", 0.6422, 0.8774, 0.4836], ["O", 0.8915, 0.2014, 0.9859], ["O", 0.0213, 0.6022, 0.563], ["O", 0.5462, 0.496, 0.6397], ["Zr", 0.9253, 0.8431, 0.1852], ["Zr", 0.8815, 0.3833, 0.4895], ["Zr", 0.0559, 0.415, 0.1936], ["Zr", 0.9563, 0.2557, 0.8259], ["O", 0.5315, 0.249, 0.5338], ["O", 0.2679, 0.8815, 0.6554], ["Zr", 0.2769, 0.898, 0.0062], ["O", 0.2902, 0.6616, 0.5707], ["O", 0.2525, 0.4155, 0.5611], ["O", 0.5898, 0.6682, 0.1161], ["O", 0.3507, 0.5662, 0.8332], ["O", 0.7359, 0.1674, 0.272], ["Zr", 0.6884, 0.5188, 0.7635], ["Zr", 0.5326, 0.3126, 0.9705], ["O", 0.583, 0.9729, 0.3181], ["O", 0.0494, 0.8765, 0.5401], ["O", 0.8004, 0.7779, 0.5763], ["O", 0.3898, 0.4752, 0.0553], ["O", 0.7658, 0.0096, 0.5292], ["O", 0.3956, 0.7884, 0.8702], ["Y", 0.0512, 0.9655, 0.7292], ["Zr", 0.9792, 0.5168, 0.7352], ["Zr", 0.2092, 0.6737, 0.1961], ["O", 0.6532, 0.958, 0.8086], ["O", 0.1144, 0.1379, 0.8297], ["O", 0.195, 0.0614, 0.0866], ["O", 0.7607, 0.4185, 0.3469], ["O", 0.4202, 0.2084, 0.0728], ["O", 0.5706, 0.2518, 0.7972], ["O", 0.3456, 0.029, 0.8929], ["O", 0.4874, 0.203, 0.297], ["O", 0.4454, 0.9512, 0.1115], ["O", 0.5767, 0.7813, 0.6311], ["Zr", 0.5547, 0.0828, 0.1635], ["Y", 0.7317, 0.5717, 0.2236], ["Y", 0.4193, 0.3486, 0.6769], ["Zr", 0.1244, 0.1059, 0.2562], ["O", 0.8441, 0.885, 0.3577], ["O", 0.3425, 0.7338, 0.0862], ["O", 0.6235, 0.6821, 0.846], ["O", 0.2355, 0.2356, 0.3411], ["O", 0.9877, 0.2508, 0.2181], ["O", 0.1882, 0.3259, 0.0824], ["Zr", 0.2559, 0.7178, 0.7606], ["Y", 0.4946, 0.6267, 0.4943], ["O", 0.2318, 0.9895, 0.3645], ["Y", 0.4111, 0.0866, 0.4442], ["O", 0.8725, 0.1165, 0.7471], ["Zr", 0.2477, 0.8374, 0.4689], ["Zr", 0.747, 0.7929, 0.756], ["O", 0.0756, 0.3954, 0.8598], ["O", 0.121, 0.5597, 0.0766], ["O", 0.1205, 0.7179, 0.3734], ["O", 0.9689, 0.0154, 0.2412]]}, "run_times": ["r²SCAN and HSE06 on the channel's crystal in our DFT code (4 atoms): 11 s on 16 vCPUs (Intel Xeon).", "melt, quench and vibrations of the glass with PET-MAD, 6 runs (97 atoms): 1,928 to 1,986 s each on 4 vCPUs (AMD EPYC).", "r²SCAN relaxation of the glass in our DFT code, 6 runs (97 atoms): 87 to 364 s each on 16 vCPUs (AMD EPYC, Intel Xeon).", "levels of the glass in our DFT code, once with HSE06 and twice with dielectric-dependent PBE0, 6 runs (97 atoms): 186 to 723 s each on 16 vCPUs (AMD EPYC, Intel Xeon).", "melt and quench of the insulator on the channel with PET-MAD, 10 runs (291 atoms): 1,089 to 2,167 s each on 16 vCPUs (AMD EPYC).", "r²SCAN relaxation of the stack in our DFT code, 10 runs (381 atoms): 472 to 1,121 s each on 16 vCPUs (Intel Xeon)."]}